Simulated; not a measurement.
{"formula": "C4H5ON2Br", "space_group": "P-1", "property": "band gap", "method": {"name": "HSE06, without phonons or spin–orbit coupling, but for the values that name the coupling", "program": "dft", "known_error": "In our tests on crystals of molecules or rare-gas atoms, HSE06's gap was 2 to 4.6 eV narrower than our G₀W₀'s and 3.8 narrower than one measured band gap, though 0.3 above one edge of absorption."}, "values": {"band_gap_eV": 5.05, "gap_type": "direct", "valence_top_at": "Γ", "conduction_bottom_at": "Γ", "least_direct_gap_eV": 5.05, "band_gap_with_spin_orbit_eV": 5.05}, "structure": {"cell": {"a": 6.25, "b": 7.079, "c": 7.188, "alpha": 93.84, "beta": 99.32, "gamma": 116.56}, "sites": [["C", "2i", 0.0406, 0.1065, 0.2551], ["C", "2i", 0.1399, 0.0988, 0.7867], ["C", "2i", 0.2514, 0.0984, 0.3548], ["C", "2i", 0.3993, 0.1951, 0.8845], ["H", "2i", 0.4169, 0.1499, 1.0264], ["H", "2i", 0.3887, 0.7662, 0.5117], ["H", "2i", 0.4843, 0.3686, 0.8982], ["H", "2i", 0.5017, 0.1407, 0.8045], ["H", "2i", 0.5183, 0.4034, 0.3791], ["O", "2i", 0.0503, 0.2272, 0.7189], ["N", "2i", 0.201, 0.8979, 0.3695], ["N", "2i", 0.4724, 0.2663, 0.4338], ["Br", "2i", 0.014, 0.3511, 0.2064]], "relaxed_in": "r²SCAN+rVV10", "starting_structure": "a measured one from the Crystallography Open Database"}, "ground_state": {"method": "r²SCAN+rVV10", "program": "dft", "energy_above_hull_meV_per_atom": 396, "band_gap_eV": 4.1, "magnetic_order": "none"}, "notes_on_the_results": {"notes": ["Spin–orbit coupling doesn't change the gap in r²SCAN on this structure, and so is taken not to change HSE06's.", "The remaining notes are on the crystal's structure and ground state.", "Its volume ends 8% smaller than in the measured structure from which it began. The calculation leaves out thermal and zero-point expansion."]}, "run_times": {"this_property": ["HSE06 single point with band energies (26 atoms, 3×3×3 k-mesh, bands at 7 k-points): 20 s on 16 vCPUs (AMD EPYC).", "r²SCAN single point, 2 runs (26 atoms): 10 s (168 k-points) and 15 s (48 k-points) on 16 vCPUs (AMD EPYC).", "r²SCAN single point with band energies, 2 runs (26 atoms, 48 k-points): 5 s (bands at 7 k-points) and 8 s (bands at 154 k-points) on 16 vCPUs (AMD EPYC).", "r²SCAN+SOC single point with band energies (26 atoms, 48 k-points, with a search for the band edges over many further k-points): 11 s on 16 vCPUs (AMD EPYC).", "Together these used 18 vCPU-minutes.", "Of these, the runs added for a study of the band edges with spin–orbit coupling (methods run: r²SCAN, r²SCAN+SOC) used 13 vCPU-minutes.", "A calculation may also rest on runs that weren't added for it."]}}